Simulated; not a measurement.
{"formula": "V4Mn3Co", "space_group": "Pmmm", "property": "relaxed structure and formation energy", "method": {"name": "r²SCAN", "program": "dft", "known_error": "On magnetic metals in our tests, it missed measured formation enthalpies by 0.08 eV per atom and volumes by 2% on average. Its competing phases and elements may have used any of our builds. Put on one zero, their energies agreed within 0.13 meV per atom in nine of ten, but about one magnetic run in fifty ended in another state."}, "notes": ["A learned potential took the relaxation's first steps, and DFT finished it. No distortion of lower symmetry was looked for, except any that an order of spins or orbitals brings, so the crystal may be unstable against one.", "The hull is built from a list of measured and predicted phases of these elements, in the same method. Most of those were relaxed by a learned potential and then loosely by DFT, which in a few left the potential's cell as it was.", "In our tests the cohesive energies of 22 transition metals missed by 0.4 eV per atom on average, and a compound carries its elements' errors in proportion.", "The states at the Fermi level are averaged over about 0.1 eV.", "A label such as V1 counts that element's sites, in the structure's order.", "The formation energy is relative to bcc V, antiferromagnetic δ-Mn (lower in r²SCAN than its usual form) and ferromagnetic fcc Co (lower in r²SCAN than its usual form).", "Our list of phases has no other structure of this formula, so none was compared.", "r²SCAN puts the magnetic metals Cr, Fe and Co too low in energy beside many of their compounds, so one that has been made can seem unstable, most of all where that element is among its competing phases. In our tests, the formation energies of CoSb, Co₂P, Zr₂Co, HfCo₂, FeGe, FeSi and Cr₃Si lay about 0.1 to 0.2 eV per atom above measured ones, but those of Pt's alloys with Cr or Fe (CrPt₃, FePt, FePt₃ and Fe₃Pt) lay about as far below.", "r²SCAN can give a metal moments that are too large, or that the real one lacks, and can choose the wrong order.", "r²SCAN's large moments on V made several metals' volumes over 5% too large in our tests."], "values": {"formation_energy_eV_per_atom": -0.166, "energy_above_hull_meV_per_atom": 45, "cohesive_energy_eV_per_atom": 4.3, "band_gap_eV": 0.0, "states_at_fermi_level_per_eV_per_atom": 0.53, "unenhanced_sommerfeld_coefficient_mJ_per_K2_per_mol_of_atoms": 1.24, "density_g_per_cm3": 7.01, "volume_Å3_per_atom": 12.65, "magnetic_order": "ferrimagnetic", "kind_of_order_is_decided_in_this_method": true, "net_moment_μB_per_formula_unit": 1.57, "dimensions_of_bonding": 3, "is_polar": false, "nearest_neighbours_Å": {"V–Co": 2.51, "V–Mn": 2.52}, "neighbours": {"V1": "8 Mn (4 at 2.54 and 4 at 2.56 Å) and 6 V (4 at 2.95 and 2 at 2.97 Å)", "V2": "4 Mn at 2.52 Å, 4 Co at 2.54 Å and 6 V (4 at 2.89 and 2 at 2.97 Å)", "V3": "2 Co at 2.51 Å, 6 Mn (4 at 2.54 and 2 at 2.57 Å) and 6 V (2 at 2.89, 2 at 2.95 and 2 at 2.97 Å)", "Mn1": "8 V (4 at 2.54 and 4 at 2.57 Å) and 6 Mn (4 at 2.94 and 2 at 2.97 Å)", "Mn2": "8 V (2 at 2.52, 4 at 2.54 and 2 at 2.56 Å), 2 Co at 2.90 Å and 4 Mn (2 at 2.94 and 2 at 2.97 Å)", "Co": "8 V (4 at 2.51 and 4 at 2.54 Å), 4 Mn at 2.90 Å and 2 Co at 2.97 Å"}, "lowest_mixture_of_other_formulas": [{"formula": "VMn", "space_group": "Pm-3m", "share_of_atoms": 0.667, "formation_energy_eV_per_atom": -0.224, "structure_is_from": "the Materials Project"}, {"formula": "V3Co", "space_group": "Pm-3n", "share_of_atoms": 0.167, "formation_energy_eV_per_atom": -0.16, "structure_is_from": "the Materials Project"}, {"formula": "VMnCo2", "space_group": "Fm-3m", "share_of_atoms": 0.167, "formation_energy_eV_per_atom": -0.212, "structure_is_from": "our own calculations"}], "energy_above_that_mixture_meV_per_atom": 45}, "structure": {"cell": {"a": 2.97, "b": 4.129, "c": 8.254}, "sites": [["V", "1a", 0, 0, 0], ["V", "1c", 0, 0, 0.5], ["V", "2r", 0, 0.5, 0.2546], ["Mn", "1f", 0.5, 0.5, 0], ["Mn", "2s", 0.5, 0, 0.2528], ["Co", "1h", 0.5, 0.5, 0.5]], "relaxed_in": "r²SCAN", "before_relaxation": {"source": "a calculated one from the Alexandria database", "space_group": "Pmmm", "cell": {"a": 2.889, "b": 4.07, "c": 8.11}, "sites": [["V", "1a", 0, 0, 0], ["V", "1c", 0, 0, 0.5], ["V", "2r", 0, 0.5, 0.2467], ["Mn", "1f", 0.5, 0.5, 0], ["Mn", "2s", 0.5, 0, 0.2522], ["Co", "1h", 0.5, 0.5, 0.5]]}}, "run_times": {"relaxation_and_ground_state": ["The learned potential PET-OMat, first guess at the structure, which DFT may not use (8 atoms): 11 s on 4 vCPUs (AMD EPYC).", "r²SCAN single point, 2 runs (8 atoms, spin-polarised): 86 s (378 k-points, light settings) and 2.6 min (96 k-points) on 4 vCPUs (AMD EPYC).", "r²SCAN relaxation, 6 runs (spin-polarised): from 15 s (8 atoms, 378 k-points, 6 steps) to 42 s (16 atoms, 216 k-points, 6 steps) on 16 vCPUs (AMD EPYC), summing to 2.5 min.", "r²SCAN single point, 51 runs (8 atoms, light settings): from 12 s (420 k-points) to 56 s (420 k-points, spin-polarised) on 4 vCPUs (AMD EPYC), summing to 27 min.", "r²SCAN single point, 19 runs (spin-polarised): from 13 s (8 atoms, 840 k-points) to 31 s (16 atoms, 224 k-points, light settings) on 16 vCPUs (AMD EPYC), summing to 6.5 min.", "r²SCAN single point with band energies (8 atoms, 840 k-points, bands at 350 k-points, spin-polarised): 18 s on 16 vCPUs (AMD EPYC).", "Together these used 4.6 vCPU-hours."]}}